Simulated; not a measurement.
{"formula": "C16H40As2N2Se6", "space_group": "P-1", "property": "spin–orbit splittings at the band edges", "method": {"name": "r²SCAN with spin–orbit coupling", "program": "dft", "known_error": "In our tests on 11 semiconductors with no atom heavier than tellurium, r²SCAN's split-off energies were typically 5% under the measured ones (in Carrier and Wei, arXiv:cond-mat/0403409), while its gaps are usually too narrow, and its spin splittings have had only one test against measurement (Sakano et al., arXiv:1205.3005)."}, "notes": ["The bands, and so the gap, were made self-consistent with spin–orbit coupling, with no atom moved.", "The crystal has an inversion, which with time reversal keeps every level twofold, so no band's spins are split.", "Coordinates of k are in the reciprocal axes of the conventional cell.", "The remaining notes are on the crystal's structure and ground state.", "In a crystal of molecules, the gap in r²SCAN+rVV10 was typically 35 to 45% narrower than by G₀W₀ in our tests."], "values": {"r²SCAN_gap_without_the_coupling_eV": 2.44, "r²SCAN_gap_with_the_coupling_eV": 2.39, "valence_top_at": "zone-boundary point k = (0, 0.5, −0.5)", "conduction_bottom_at": "zone-boundary point k = (0, 0.5, 0)", "valence_spin_splitting_meV": 0, "valence_spin_splitting_coefficient_α_eV_Å": 0, "conduction_spin_splitting_meV": 0, "conduction_spin_splitting_coefficient_α_eV_Å": 0}, "structure": {"cell": {"a": 7.413, "b": 8.302, "c": 12.759, "alpha": 98.34, "beta": 96.82, "gamma": 114.87}, "sites": [["C", "2i", 0.0033, 0.2017, 0.3271], ["C", "2i", 0.1201, 0.3551, 0.4252], ["C", "2i", 0.263, 0.9703, 0.8996], ["C", "2i", 0.2685, 0.707, 0.7147], ["C", "2i", 0.2976, 0.0975, 0.5763], ["C", "2i", 0.3165, 0.0202, 0.7943], ["C", "2i", 0.3183, 0.9332, 0.6024], ["C", "2i", 0.4888, 0.7551, 0.7556], ["H", "2i", 0.028, 0.0823, 0.333], ["H", "2i", 0.0529, 0.2463, 0.2547], ["H", "2i", 0.0748, 0.3204, 0.5004], ["H", "2i", 0.1116, 0.4803, 0.415], ["H", "2i", 0.102, 0.9231, 0.9004], ["H", "2i", 0.1423, 0.0809, 0.5672], ["H", "2i", 0.1749, 0.6435, 0.7707], ["H", "2i", 0.2103, 0.6096, 0.6374], ["H", "2i", 0.2491, 0.8187, 0.5329], ["H", "2i", 0.2796, 0.3833, 0.433], ["H", "2i", 0.2657, 0.1203, 0.7756], ["H", "2i", 0.307, 0.8677, 0.9214], ["H", "2i", 0.3454, 0.0948, 0.9622], ["H", "2i", 0.3953, 0.2211, 0.6371], ["H", "2i", 0.3443, 0.1153, 0.4992], ["H", "2i", 0.411, 0.1778, 0.297], ["H", "2i", 0.4799, 0.0792, 0.7987], ["H", "2i", 0.452, 0.1591, 0.1632], ["H", "2i", 0.479, 0.9683, 0.6249], ["H", "2i", 0.4969, 0.6278, 0.76], ["As", "2i", 0.1037, 0.7428, 0.1283], ["N", "2i", 0.2247, 0.8644, 0.6959], ["Se", "2i", 0.0954, 0.7758, 0.3092], ["Se", "2i", 0.2312, 0.5158, 0.1278], ["Se", "2i", 0.2557, 0.4484, 0.9454]], "relaxed_in": "r²SCAN+rVV10", "starting_structure": "a measured one from the Crystallography Open Database"}, "ground_state": {"method": "r²SCAN+rVV10", "program": "dft", "energy_above_hull_meV_per_atom": 67, "magnetic_order": "none"}, "notes_on_the_results": {"notes": ["Without the coupling, the valence edge at the zone-boundary point k = (0, 0.5, −0.5) has three levels within 260 meV. With it, the second pair of levels there lies 162 meV lower than the first, and the third 335 meV lower. The closest fit to one threefold level has a split-off energy of 177 meV. That doesn't count as a value, since without the coupling another level lies only 9.9 meV beyond them, and may be among those pairs.", "Without the coupling, the conduction edge isn't a threefold level that lies clear of the other bands, so it gets no split-off energy."]}, "run_times": {"this_property": ["r²SCAN single point, 2 runs (66 atoms): 13 s (18 k-points) and 42 s (75 k-points) on 16 vCPUs (Intel Xeon).", "r²SCAN single point with band energies, 3 runs (66 atoms, 18 k-points): from 29 s (bands at 15 k-points) to 61 s (bands at 95 k-points) on 16 vCPUs (Intel Xeon), summing to 2.3 min.", "r²SCAN+SOC single point with band energies (66 atoms, 18 k-points, with a search for the band edges over many further k-points): 64 s on 16 vCPUs (Intel Xeon).", "Together these used 68 vCPU-minutes."]}}